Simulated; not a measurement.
{"formula": "Ag2Hg2Te3O12", "space_group": "P2_1/c", "property": "effective masses", "method": {"name": "r²SCAN without spin–orbit coupling or phonons, as the bare bands' conductivity masses, averaged over each edge's carriers at 300 K", "program": "The DFT code and BoltzTraP2 26.3.1"}, "notes": ["A carrier's mass is the harmonic mean over directions.", "The distance to the next band is the least at one k-point, among the states within 0.1 eV of the edge.", "Spin–orbit coupling on its heavy atoms can change the masses markedly.", "The remaining notes are on the crystal's structure and ground state.", "r²SCAN puts Cu's and Ag's filled d levels too high, so such a compound's gap is typically 0.8 to 1.5 eV too narrow, and can close."], "caution": "Some of these results are doubtful; see the notes after them.", "structure": {"cell": {"a": 6.496, "b": 6.185, "c": 14.323, "beta": 113.15}, "sites": [["Ag", "4e", 0.1017, 0.1365, 0.2923], ["Hg", "4e", 0.2965, 0.5438, 0.1008], ["Te", "2a", 0, 0, 0], ["Te", "4e", 0.4081, 0.5951, 0.3933], ["O", "4e", -0.0025, 0.218, 0.4433], ["O", "4e", 0.1183, 0.6311, 0.4065], ["O", "4e", 0.2623, 0.0324, 0.7674], ["O", "4e", 0.2924, 0.061, 0.108], ["O", "4e", 0.3983, 0.614, 0.8513], ["O", "4e", 0.449, 0.1865, 0.9626]], "relaxed_in": "r²SCAN", "starting_structure": "a measured one from the Crystallography Open Database"}, "values": {"electron_mass_mₑ": 0.37, "electron_masses_by_direction_mₑ": {"at 8° from the normal to the bc plane": 0.29, "along b": 0.38, "at 8° from c": 0.49}, "electron_density_of_states_mass_mₑ": 0.37, "effective_density_of_conduction_states_at_300_K_per_cm3": 5.7e+18, "conduction_bottom_at": "Γ", "distance_to_the_next_conduction_band_eV": 0.81, "hole_mass_mₑ": 6.3, "hole_masses_by_direction_mₑ": {"along b": 2.8, "at 6° from c": 11, "at 6° from the normal to the bc plane": 29}, "hole_density_of_states_mass_mₑ": 7.6, "effective_density_of_valence_states_at_300_K_per_cm3": 5.2e+20, "valence_top_at": "Γ", "distance_to_the_next_valence_band_eV": 0.0}, "ground_state": {"method": "r²SCAN", "program": "dft", "energy_above_hull_meV_per_atom": 0, "magnetic_order": "none"}, "notes_on_the_results": {"notes": ["The gap of these bands, 0.55 eV, is well under HSE06's with spin–orbit coupling, 1.55, so a light band's mass is probably too light.", "The remaining notes are on the crystal's structure and ground state.", "The ground state's band edges weren't searched for again with spin–orbit coupling, so its gap with that may be too wide."], "on_the_method": {"known_error": "We have no test on bands as narrow as its holes', whose masses depend strongly on the functional, and whose real carriers often hop as small polarons."}}, "run_times": {"this_property": ["r²SCAN single point with band energies, 6 runs (38 atoms, 50 k-points): from 22 s (bands at 33 k-points) to 2.0 min (bands at 320 k-points) on 16 vCPUs (AMD EPYC), summing to 7.4 min.", "BoltzTraP2, band interpolation and Boltzmann transport (38 atoms, 8 bands, 484 irreducible k-points): 12 s on 4 vCPUs (AMD EPYC).", "Together these used 2.0 vCPU-hours."]}}